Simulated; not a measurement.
{"formula": "C14H12Cl2CuN4S2", "space_group": "P2_1", "property": "electric field gradients and quadrupole couplings", "method": {"name": "r²SCAN+rVV10", "program": "dft", "known_error": "In our tests on 74 crystals, none a known magnet or with a U, 83 quadrupole couplings lay typically 10% from the measured ones, but small ones can be far off, and in four salts with nearly degenerate d orbitals Fe's Mössbauer splittings were mostly 1.6 to 3 times too large."}, "notes": ["The gradients are for atoms at rest. Vzz is the tensor's principal value of largest size. A coupling is the size of eQVzz/h, for the isotope's tabulated quadrupole moment Q (Stone, IAEA, INDC(NDS)-0833, 2021). A site's number counts its element's sites in the structure's order.", "The gradients are those of the magnetic state, whose order, uneven filling of the orbitals or slight distortion can give a site a gradient or an asymmetry that the structure's symmetry forbids. Where it makes a site's atoms differ, the largest is given. An NQR line leaves out the hyperfine field of that order, which would split it.", "Our tests had no ²H, and no ¹⁴N in a molecule. Where water or a CH₃, NH₃ or NH₄ group turns, a measured coupling is an average, and can be far smaller.", "The remaining notes are on the crystal's structure and ground state.", "r²SCAN binds monovalent Cu in halides too weakly against divalent Cu and the metal, by 0.3 to 0.5 eV for each Cu atom in our tests against measurement. So it makes the real CuCl, CuBr and CuI unstable, and halides with less Cu too stable.", "Without a U, the gap in r²SCAN+rVV10 of a compound with moments on an open d shell can be several times too narrow.", "r²SCAN+rVV10 can choose the wrong magnetic order, or give one to a crystal that really has none."], "caution": "Some of these results are doubtful; see the notes after them.", "values": {"sites": {"Cu": {"Vzz_1e21_V_per_m2": -3.89, "asymmetry": 0.75, "Vzz_axis": "at 89° to its shortest bond (to N)", "isotope": "63Cu", "quadrupole_coupling_size_MHz": 20.7, "highest_NQR_line_MHz": 11.3}, "C1": {"Vzz_1e21_V_per_m2": 2.37, "asymmetry": 0.31}, "C2": {"Vzz_1e21_V_per_m2": -2.32, "asymmetry": 0.38}, "C3": {"Vzz_1e21_V_per_m2": 1.52, "asymmetry": 0.99}, "C4": {"Vzz_1e21_V_per_m2": -2.42, "asymmetry": 0.15}, "C5": {"Vzz_1e21_V_per_m2": 2.96, "asymmetry": 0.04}, "C6": {"Vzz_1e21_V_per_m2": 2.23, "asymmetry": 0.35}, "C7": {"Vzz_1e21_V_per_m2": 2.57, "asymmetry": 0.08}, "C8": {"Vzz_1e21_V_per_m2": 2.5, "asymmetry": 0.11}, "C9": {"Vzz_1e21_V_per_m2": 2.23, "asymmetry": 0.36}, "C10": {"Vzz_1e21_V_per_m2": 2.91, "asymmetry": 0.02}, "C11": {"Vzz_1e21_V_per_m2": -2.45, "asymmetry": 0.16}, "C12": {"Vzz_1e21_V_per_m2": 1.6, "asymmetry": 0.98}, "C13": {"Vzz_1e21_V_per_m2": 2.42, "asymmetry": 0.3}, "C14": {"Vzz_1e21_V_per_m2": -2.32, "asymmetry": 0.44}, "N1": {"Vzz_1e21_V_per_m2": 4.79, "asymmetry": 0.34, "isotope": "14N", "quadrupole_coupling_size_MHz": 2.37, "highest_NQR_line_MHz": 1.98}, "N2": {"Vzz_1e21_V_per_m2": -7.94, "asymmetry": 0.37, "isotope": "14N", "quadrupole_coupling_size_MHz": 3.92, "highest_NQR_line_MHz": 3.31}, "N3": {"Vzz_1e21_V_per_m2": -7.65, "asymmetry": 0.4, "isotope": "14N", "quadrupole_coupling_size_MHz": 3.78, "highest_NQR_line_MHz": 3.21}, "N4": {"Vzz_1e21_V_per_m2": 4.8, "asymmetry": 0.36, "isotope": "14N", "quadrupole_coupling_size_MHz": 2.37, "highest_NQR_line_MHz": 1.99}, "H1": {"Vzz_1e21_V_per_m2": 2.85, "asymmetry": 0.06, "isotope": "2H", "quadrupole_coupling_size_MHz": 0.197, "highest_NQR_line_MHz": 0.151}, "H2": {"Vzz_1e21_V_per_m2": 2.9, "asymmetry": 0.07, "isotope": "2H", "quadrupole_coupling_size_MHz": 0.2, "highest_NQR_line_MHz": 0.154}, "H3": {"Vzz_1e21_V_per_m2": 2.89, "asymmetry": 0.07, "isotope": "2H", "quadrupole_coupling_size_MHz": 0.199, "highest_NQR_line_MHz": 0.153}, "H4": {"Vzz_1e21_V_per_m2": 3.48, "asymmetry": 0.16, "isotope": "2H", "quadrupole_coupling_size_MHz": 0.24, "highest_NQR_line_MHz": 0.19}, "H5": {"Vzz_1e21_V_per_m2": 2.92, "asymmetry": 0.07, "isotope": "2H", "quadrupole_coupling_size_MHz": 0.202, "highest_NQR_line_MHz": 0.155}, "H6": {"Vzz_1e21_V_per_m2": 3.38, "asymmetry": 0.19, "isotope": "2H", "quadrupole_coupling_size_MHz": 0.233, "highest_NQR_line_MHz": 0.186}, "H7": {"Vzz_1e21_V_per_m2": 2.92, "asymmetry": 0.07, "isotope": "2H", "quadrupole_coupling_size_MHz": 0.202, "highest_NQR_line_MHz": 0.155}, "H8": {"Vzz_1e21_V_per_m2": 3.29, "asymmetry": 0.18, "isotope": "2H", "quadrupole_coupling_size_MHz": 0.227, "highest_NQR_line_MHz": 0.181}, "H9": {"Vzz_1e21_V_per_m2": 2.9, "asymmetry": 0.08, "isotope": "2H", "quadrupole_coupling_size_MHz": 0.2, "highest_NQR_line_MHz": 0.154}, "H10": {"Vzz_1e21_V_per_m2": 2.88, "asymmetry": 0.07, "isotope": "2H", "quadrupole_coupling_size_MHz": 0.199, "highest_NQR_line_MHz": 0.153}, "H11": {"Vzz_1e21_V_per_m2": 3.42, "asymmetry": 0.17, "isotope": "2H", "quadrupole_coupling_size_MHz": 0.236, "highest_NQR_line_MHz": 0.187}, "H12": {"Vzz_1e21_V_per_m2": 2.85, "asymmetry": 0.06, "isotope": "2H", "quadrupole_coupling_size_MHz": 0.197, "highest_NQR_line_MHz": 0.151}, "S1": {"Vzz_1e21_V_per_m2": 18.3, "asymmetry": 0.97, "isotope": "33S", "quadrupole_coupling_size_MHz": 30.7, "highest_NQR_line_MHz": 17.6}, "S2": {"Vzz_1e21_V_per_m2": 18.4, "asymmetry": 0.98, "isotope": "33S", "quadrupole_coupling_size_MHz": 30.9, "highest_NQR_line_MHz": 17.7}, "Cl1": {"Vzz_1e21_V_per_m2": 12.8, "asymmetry": 0.45, "isotope": "35Cl", "quadrupole_coupling_size_MHz": 25.3, "highest_NQR_line_MHz": 13.1}, "Cl2": {"Vzz_1e21_V_per_m2": 12.7, "asymmetry": 0.45, "isotope": "35Cl", "quadrupole_coupling_size_MHz": 25.2, "highest_NQR_line_MHz": 13.0}}}, "structure": {"cell": {"a": 6.278, "b": 12.906, "c": 9.918, "beta": 108.52}, "sites": [["Cu", "2a", 0.2419, 0.0002, 0.1136], ["C", "2a", 0.0014, 0.5988, 0.4246], ["C", "2a", 0.0228, 0.5439, 0.5485], ["C", "2a", 0.0954, 0.4347, 0.7609], ["C", "2a", 0.1378, 0.0508, 0.3804], ["C", "2a", 0.1396, 0.8176, 0.6782], ["C", "2a", 0.1607, 0.8769, 0.7985], ["C", "2a", 0.1861, 0.1615, 0.6293], ["C", "2a", 0.3011, 0.822, 0.6087], ["C", "2a", 0.3245, 0.1146, 0.4352], ["C", "2a", 0.3467, 0.1693, 0.5594], ["C", "2a", 0.3458, 0.9421, 0.8493], ["C", "2a", 0.4271, 0.5643, 0.0186], ["C", "2a", 0.4877, 0.886, 0.6587], ["C", "2a", 0.4929, 0.4458, 0.2217], ["N", "2a", 0.0895, 0.99, 0.259], ["N", "2a", 0.1788, 0.3683, 0.8672], ["N", "2a", 0.3448, 0.6335, 0.9158], ["N", "2a", 0.3899, 0.0081, 0.9655], ["H", "2a", -0.0047, 0.7672, 0.6379], ["H", "2a", 0.0356, 0.8721, 0.8524], ["H", "2a", 0.1265, 0.5924, 0.3707], ["H", "2a", 0.0755, 0.336, 0.9159], ["H", "2a", 0.2079, 0.2037, 0.7271], ["H", "2a", 0.2064, 0.6744, 0.9149], ["H", "2a", 0.2787, 0.7761, 0.5137], ["H", "2a", 0.331, 0.3354, 0.88], ["H", "2a", 0.4478, 0.1223, 0.3803], ["H", "2a", 0.3863, 0.3892, 0.3949], ["H", "2a", 0.4535, 0.666, 0.871], ["H", "2a", 0.4909, 0.219, 0.6044], ["S", "2a", 0.2327, 0.4566, 0.6349], ["S", "2a", 0.288, 0.5374, 0.1421], ["Cl", "2a", 0.1643, 0.1751, 0.0886], ["Cl", "2a", 0.3284, 0.827, 0.1475]], "relaxed_in": "r²SCAN+rVV10", "starting_structure": "a measured one from the Crystallography Open Database"}, "ground_state": {"method": "r²SCAN+rVV10", "program": "dft", "energy_above_hull_meV_per_atom": 211, "magnetic_order": "antiferromagnetic", "kind_of_order_is_decided_in_this_method": false}, "notes_on_the_results": {"notes": ["By Löwdin's projections, Cu's d orbitals hold 9.39 electrons, and dxy + dx²−y² − (dxz + dyz)/2 − dz² is −0.50, with z along the axis of Vzz. These counts move charge from anions to cations, so they compare only between sites with like neighbours, and to about 0.03 electron. A positive imbalance makes Vzz more positive, but uneven p orbitals, which aren't counted, often outweigh it.", "Where the asymmetry is near 1, Vzz's sign and axis say little.", "The remaining notes are on the crystal's structure and ground state.", "Its volume ends 5% smaller than in the measured structure from which it began. The calculation leaves out thermal and zero-point expansion.", "The magnetic order is undecided, since the lowest states are too close to rank with confidence."]}, "run_times": {"this_property": ["r²SCAN+rVV10 single point with electric field gradients (70 atoms, 48 k-points, spin-polarised): 6.1 min on 16 vCPUs (Intel Xeon).", "r²SCAN+rVV10 single point (70 atoms, 48 k-points, spin-polarised): 5.7 min on 16 vCPUs (Intel Xeon).", "Together these used 3.1 vCPU-hours."]}}